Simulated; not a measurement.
{"formula": "Mn2FeIr", "space_group": "I-4m2", "property": "electric field gradients and quadrupole couplings", "method": {"name": "r²SCAN", "program": "dft", "known_error": "These runs use the DFT code's usual PAW data, as the ground state did."}, "notes": ["The gradients are for atoms at rest. Vzz is the tensor's principal value of largest size. A coupling is the size of eQVzz/h, for the isotope's tabulated quadrupole moment Q (Stone, IAEA, INDC(NDS)-0833, 2021). A site's number counts its element's sites in the structure's order.", "Spin–orbit coupling is left out, which can move the gradients at and beside Ir. In our tests it moved some heavy elements' by next to nothing, and Bi's in Bi₂Se₃ by over half.", "The gradients are those of the magnetic state, whose order, uneven filling of the orbitals or slight distortion can give a site a gradient or an asymmetry that the structure's symmetry forbids. Where it makes a site's atoms differ, the largest is given. An NQR line leaves out the hyperfine field of that order, which would split it.", "The remaining notes are on the crystal's structure and ground state.", "r²SCAN can give a metal moments that are too large, or that the real one lacks, and can choose the wrong order.", "r²SCAN's large moments on Mn made several metals' volumes over 5% too large in our tests."], "caution": "Some of these results are doubtful; see the notes after them.", "structure": {"cell": {"a": 3.821, "c": 7.379}, "sites": [["Mn", "2a", 0, 0, 0], ["Mn", "2c", 0, 0.5, 0.25], ["Fe", "2b", 0, 0, 0.5], ["Ir", "2d", 0, 0.5, 0.75]], "relaxed_in": "r²SCAN", "starting_structure": "a calculated one from the Alexandria database"}, "values": {"sites": {"Mn1": {"Vzz_1e21_V_per_m2": -1.68, "asymmetry": 0.0, "isotope": "55Mn", "quadrupole_coupling_size_MHz": 13.4, "highest_NQR_line_MHz": 4.03}, "Mn2": {"Vzz_1e21_V_per_m2": 4.18, "asymmetry": 0.0, "isotope": "55Mn", "quadrupole_coupling_size_MHz": 33.4, "highest_NQR_line_MHz": 10.0}, "Fe": {"Vzz_1e21_V_per_m2": -4.83, "asymmetry": 0.0}, "Ir": {"Vzz_1e21_V_per_m2": 5.53, "asymmetry": 0.0, "Vzz_axis": "along c", "isotope": "191Ir", "quadrupole_coupling_size_MHz": 109, "highest_NQR_line_MHz": 54.5}}}, "ground_state": {"method": "r²SCAN", "program": "dft", "energy_above_hull_meV_per_atom": null, "magnetic_order": "ferrimagnetic"}, "notes_on_the_results": {"notes": ["By Löwdin's projections in the DFT code, Ir's d orbitals hold 8.18 electrons, and dxy + dx²−y² − (dxz + dyz)/2 − dz² is +0.03, with z along the axis of Vzz. These counts move charge from anions to cations, so they compare only between sites with like neighbours, and to about 0.03 electron. A positive imbalance makes Vzz more positive, but uneven p orbitals, which aren't counted, often outweigh it.", "The gradient at Ir is less sure than the known error says.", "At Mn1, Mn2 and Fe, a coarser mesh of k-points may change the gradient by up to a quarter, or by 0.04 × 10²¹ V/m² where it is small.", "The remaining notes are on the crystal's structure and ground state.", "We don't give the energy above the hull, which is in doubt."]}, "run_times": {"this_property": ["r²SCAN single point with electric field gradients (4 atoms, 21,296 k-points, spin-polarised): 76 s on 16 vCPUs (Intel Xeon).", "r²SCAN single point with electric field gradients on a coarser k-mesh as a check (4 atoms, 7,776 k-points, spin-polarised): 92 s on 4 vCPUs (Intel Xeon).", "r²SCAN single point (4 atoms, 3,888 k-points, spin-polarised): 2.1 min on 4 vCPUs (AMD EPYC).", "Together these used 35 vCPU-minutes."]}}